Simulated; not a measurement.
{"formula": "BaCu5AgP2", "space_group": "P4/mmm", "property": "orbital make-up of the electronic states", "method": {"name": "r²SCAN, with Löwdin's projections of the states", "program": "our DFT code", "known_error": "In our tests on 61 crystals, our DFT code and VASP agreed within 0.05 eV on a centre and 1 point on a share nine times in ten, but another choice of orbitals often changes a share by 10 to 60% of itself, and typically moves a centre by 0.1 eV, or by 0.3 for an early metal's d and 0.7 for a metal's p."}, "notes": ["Our DFT code projects the states on free atoms' orbitals, made orthogonal by Löwdin's method, and our own script averages over energy, so counts and shares are approximate.", "A shell's centre is the mean energy of the middle 80% of its filled states, over all its element's atoms, and its marks are the means around their 10% and 90% points. Its count includes its share of the bonds, so a formally empty shell has one too.", "Energies are from the Fermi level, and states are counted down to −12 eV, or −17 for Ba 5p and P 3p. A shell may have gaps between its marks, so its centre is a mean and needn't be a level. Weight in a distant band can pull a mark far out, and the centre too.", "Densities of states are of both spins, and are converged to about 5%, except beside narrow peaks and in dips. Those at the Fermi level are averaged over about 0.1 eV, so beside a steep edge they take in its tail.", "The empty d shell of Ba is projected on for the shares, and not for the counts.", "The d shell of Ba is wide enough to take in part of the neighbours' states, so its weight at the Fermi level can be too high.", "These states are calculated without spin–orbit coupling, which would split Ba 5p."], "caution": "Some of these results are doubtful; see the notes after them.", "values": {"filled_shells": {"Ba 5p": {"electrons_per_atom": 6.0, "centre_eV": -13.87, "lower_mark_eV": -14.2, "upper_mark_eV": -13.0}, "Cu 3d": {"electrons_per_atom": 9.8, "centre_eV": -3.1, "lower_mark_eV": -4.7, "upper_mark_eV": -2.0}, "Ag 4d": {"electrons_per_atom": 9.9, "centre_eV": -5.1, "lower_mark_eV": -6.0, "upper_mark_eV": -2.8}, "P 3p": {"electrons_per_atom": 4.4, "centre_eV": -3.64, "lower_mark_eV": -6.2, "upper_mark_eV": -0.8}}, "states_at_the_fermi_level_per_eV_per_atom": 0.21, "mean_states_per_eV_per_atom_in_ranges_from_the_fermi_level": {"−1.5 to 0 eV": 0.4, "−0.3 to 0 eV": 0.27, "0 to 0.3 eV": 0.17, "0 to 1.5 eV": 0.24}, "shares_at_the_fermi_level_percent": {"P 3p": 27, "Cu 3d": 20, "Ba 5d": 10, "Ag 4d": 1, "the rest": 41}, "states_at_the_fermi_level_per_eV_per_atom_of_its_element": {"Ba 5d": 0.19, "Cu 3d": 0.076, "Ag 4d": 0.02, "P 3p": 0.25}}, "structure": {"cell": {"a": 4.126, "c": 8.867}, "sites": [["Ba", "1a", 0, 0, 0], ["Cu", "1d", 0.5, 0.5, 0.5], ["Cu", "4i", 0, 0.5, 0.3185], ["Ag", "1b", 0, 0, 0.5], ["P", "2h", 0.5, 0.5, 0.2098]], "relaxed_in": "r²SCAN", "starting_structure": "a calculated one from the Materials Project"}, "ground_state": {"method": "r²SCAN", "program": "our DFT code", "energy_above_hull_meV_per_atom": 17, "magnetic_order": "none"}, "notes_on_the_results": {"notes": ["Within 1.5 eV of the Fermi level the density of states, per eV and atom and averaged over about 0.1 eV, is highest (0.59) at the lower end of that range. Within 1.5 eV of the Fermi level it is lowest (0.17) at +0.25 eV.", "The rest of the states lies in shells that aren't named, such as most elements' outer s, or in no orbital, as between the atoms. At the Fermi level it is so large that the named shells are a poor description. Most metals' empty p shells aren't projected on, so their neighbours' counts and shares take in part of that weight."]}, "run_times": {"this_property": ["Our DFT code, r²SCAN single point with density of states, 2 runs (9 atoms, 324 k-points, 2,048-point k-mesh for the density of states): 18 to 20 s each on 16 vCPUs (AMD EPYC).", "Of these, the runs added for the analysis of the shells (methods run: r²SCAN) used 4.8 vCPU-minutes.", "Of these, the runs added for the analysis of the Fermi level (methods run: r²SCAN) used 5.3 vCPU-minutes.", "A calculation may also rest on runs that weren't added for it."]}}